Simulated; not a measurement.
{"material": "amorphous Si₅₅P₂₃Al₂₂ oxide", "nominal_atomic_percent": {"Al": 7.32, "O": 66.72, "P": 7.65, "Si": 18.3}, "how_its_cells_were_made": "The learned potential PET-MAD-S 1.6 cooled 6 melts of about 98 atoms (starting temperature 4100 to 4300 K) at 90 to 95 K/ps, with its pressure corrected to DFT's, to 45% of their starting temperature, and then to 300 K in a few ps. VASP, in r²SCAN+rVV10 without spin, then relaxed each glass's atoms and volume at 0 K. Springs kept the hot anions from pairing. So fast a quench leaves more disorder than a real glass has, and the composition may really crystallise or unmix.", "cell": "Number 5 of 6. One cell's values scatter about the glass's.", "atoms_in_the_cell": {"Al": 8, "O": 68, "P": 8, "Si": 18}, "structure": {"method": "A learned potential's quench, last relaxed in r²SCAN+rVV10 by our DFT code.", "cubic_cell_side_angstrom": 11.506, "positions_angstrom": {"Al": [[9.89, 4.17, 9.53], [3.43, 3.71, 10.54], [9.24, 5.87, 11.23], [11.24, 0.43, 9.37], [3.84, 9.54, 7.15], [7.23, 3.06, 10.95], [4.74, 6.74, 1.59], [1.23, 1.34, 6.42]], "O": [[9.16, 3.11, 8.24], [6.11, 6.02, 9.09], [0.49, 2.24, 4.99], [6.68, 4.84, 7.05], [7.31, 1.99, 9.51], [4.07, 0.94, 4.59], [5.12, 9.08, 8.22], [5.08, 5.22, 2.45], [10.57, 1.8, 1.23], [0.33, 11.1, 2.12], [10.18, 5.84, 9.77], [8.49, 4.26, 10.72], [1.01, 4.13, 7.62], [10.06, 5.47, 1.27], [7.87, 3.0, 5.42], [7.52, 8.8, 9.26], [3.7, 5.25, 9.83], [2.46, 2.77, 9.5], [5.43, 1.88, 6.5], [2.88, 1.86, 6.53], [9.52, 8.04, 5.52], [8.12, 7.17, 11.35], [5.58, 3.85, 10.74], [1.06, 11.17, 6.22], [1.4, 4.54, 5.05], [7.82, 0.35, 5.0], [8.92, 2.07, 3.24], [8.3, 0.87, 7.46], [0.08, 8.86, 6.51], [6.49, 5.03, 4.45], [5.34, 6.44, 0.04], [4.14, 11.2, 6.71], [7.85, 2.16, 0.8], [5.51, 8.09, 2.33], [2.28, 9.44, 7.89], [9.65, 10.46, 6.14], [4.08, 1.94, 2.17], [0.91, 6.11, 2.38], [6.26, 9.07, 0.13], [4.61, 6.25, 7.02], [11.0, 9.68, 4.23], [1.99, 3.16, 3.15], [8.95, 11.44, 1.83], [0.27, 0.2, 10.98], [11.39, 10.47, 8.51], [8.72, 9.74, 11.32], [3.86, 8.43, 5.81], [6.37, 1.89, 3.47], [8.7, 5.51, 5.65], [2.95, 3.76, 0.68], [3.06, 7.1, 1.92], [7.24, 9.97, 6.89], [2.13, 7.22, 4.32], [10.28, 6.39, 3.76], [4.15, 5.9, 4.63], [11.13, 5.99, 6.29], [11.17, 3.99, 3.31], [11.37, 3.31, 9.9], [4.51, 3.51, 4.21], [1.19, 8.61, 2.49], [1.69, 1.51, 1.17], [5.49, 10.63, 2.01], [10.19, 9.07, 1.87], [9.59, 0.99, 9.53], [6.87, 7.37, 7.17], [0.56, 1.61, 8.1], [7.64, 9.24, 2.2], [2.22, 6.33, 6.67]], "P": [[4.2, 1.12, 6.19], [1.88, 7.25, 2.83], [5.99, 6.15, 7.56], [0.86, 3.43, 4.13], [8.58, 1.76, 8.71], [10.45, 9.27, 5.6], [5.04, 4.91, 3.92], [6.12, 9.36, 1.7]], "Si": [[1.03, 3.04, 8.86], [4.79, 1.97, 3.59], [7.65, 8.61, 10.86], [9.02, 1.55, 1.69], [0.92, 10.05, 7.39], [7.74, 1.81, 4.31], [8.88, 9.91, 1.4], [2.67, 2.6, 1.72], [7.46, 4.52, 5.66], [10.91, 5.49, 2.57], [3.41, 6.93, 5.73], [0.29, 0.76, 0.94], [1.05, 5.27, 6.51], [11.46, 9.65, 2.64], [5.2, 5.45, 10.34], [6.65, 8.88, 7.93], [8.17, 11.17, 6.4], [9.94, 6.44, 5.32]]}}, "density": {"method": "The volume that VASP's r²SCAN+rVV10 gave after the learned potential's quench.", "known_error": "It was 4% from the measured density (root mean square) in 45 oxide glasses and dense films.", "g_per_cm3": 2.24}, "thermal_conductivity": {"method": "Calculated by the harmonic theory of Allen and Feldman, in r²SCAN+rVV10 without spin, by our plane-wave PAW DFT code. That relaxed the cell's atoms again at its volume, to 0.003 eV/Å, and found its force constants by perturbation theory, at 500 eV and Γ. They were interpolated to 4×4×4 wavevectors, with the long-ranged forces of the Born charges. A mode's diffusivity sums its couplings to the others by the heat flux, and we gave that sum's delta function a Gaussian's standard deviation of 1.5 meV, which is four spacings of the lower half of the modes. The modes have Bose–Einstein statistics, and the structure is frozen at every temperature. Anharmonicity, the long free paths of sound waves, any electrons' heat and a film's interfaces are left out.", "known_error": "It usually reads low, and it failed its check on films. For about 55 bulk oxide glasses at room temperature, it gave a median 0.8 of the measured value, and 0.65 to 1.1 for eight in ten. About a quarter of those were measured as diffusivities, which we multiplied by our own heat capacities. For 19 oxide and nitride films the median was 0.8 too, but that range was 0.5 to 1.6, and it predicted the changes between one laboratory's films no better than assuming none. In–Zn and In–Ga–Zn oxides read 0.45 to 0.75, and no oxide of Hf or Zr could be checked. Other temperatures are nearly unchecked, and the cold values can be much lower still, as Si₃N₄'s was at 100 K.", "at_300_k_w_per_m_k": 0.848, "along_x_y_and_z_at_300_k_w_per_m_k": [0.888, 0.817, 0.838], "by_temperature_w_per_m_k": {"100 K": 0.43, "150 K": 0.59, "200 K": 0.703, "250 K": 0.785, "300 K": 0.848, "400 K": 0.935, "500 K": 0.991, "600 K": 1.03}}, "dielectric_response": {"method": "Perturbation theory in r²SCAN+rVV10 by our DFT code, on a shifted 2×2×2 mesh, with the ions' part from the harmonic modes at Γ. One soft mode can dominate that part in a cell.", "known_error": "These weren't themselves checked against measurements. In 356 oxide cells both constants were a median 2% above those of a method in VASP, whose static constant erred by about 25% against measured oxides. That one was 1.6 to 1.8 times too high for five of nine films with much La or Zr, and only 0.4 to 0.6 of the four highest measured constants, those of Nb₂O₅, SrTa₂O₆, LaLuO₃ and a bismuth borate.", "electronic_dielectric_constant": 2.17, "static_dielectric_constant": 4.55, "mean_born_charges_e": {"Al": 2.64, "O": -1.59, "P": 3.46, "Si": 3.28}}, "run_times": ["r²SCAN+rVV10 relaxation, perturbation theory with a field and Allen–Feldman sums in our DFT code (102 atoms): 489 s on 16 vCPUs (AMD EPYC)."]}